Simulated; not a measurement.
{"formula": "BaAl4O7", "space_group": "Pnma", "property": "relaxed structure and formation energy", "method": {"name": "r²SCAN", "program": "dft", "known_error": "On oxides and halides in our tests, it missed measured formation enthalpies by 0.07 eV per atom and volumes by 1% on average. Its competing phases and elements may have used any of our builds. Put on one zero, their energies agreed within 0.13 meV per atom in nine of ten, but about one magnetic run in fifty ended in another state."}, "notes": ["The hull is built from a list of measured and predicted phases of these elements, in the same method. Most of those were relaxed by a learned potential and then loosely by DFT, which in a few left the potential's cell as it was.", "A label such as Al1 counts that element's sites, in the structure's order.", "The formation energy is relative to bcc Ba, fcc Al and O₂ molecules.", "The relaxed crystal is itself among the listed phases, one from the Materials Project.", "The gap in r²SCAN is typically 20 to 30% too narrow, by our tests."], "caution": "Some of these results are doubtful; see the notes after them.", "values": {"formation_energy_eV_per_atom": -3.286, "energy_above_hull_meV_per_atom": 40, "cohesive_energy_eV_per_atom": 6.31, "band_gap_eV": 5.06, "gap_is_direct": false, "least_direct_gap_eV": 5.15, "density_g_per_cm3": 3.66, "volume_Å3_per_atom": 13.51, "magnetic_order": "none", "dimensions_of_bonding": 3, "is_polar": false, "nearest_neighbours_Å": {"Al–O": 1.73, "Ba–O": 2.88}, "neighbours": {"Ba": "10 O at 2.88 to 3.46 Å [2 more O at 3.66 Å]", "Al1 and Al2": "4 O at 1.73 to 1.79 Å [AlO₄ tetrahedron, angles 104 to 126°]", "O1": "2 Al at 1.73 Å (123° apart) and 2 Ba at 2.94 and 3.09 Å", "O2 and O3": "2 Al at 1.73 to 1.75 Å (125 to 126° apart) and 2 Ba (1 at 2.88 to 2.92 and 1 at 3.40 to 3.46 Å)", "O4": "3 Al (1 at 1.78 and 2 at 1.79 Å)"}, "shortest_distances_of_other_pairs_Å": {"Al–Al": 3.04, "Ba–Al": 3.6}, "lowest_mixture_of_other_formulas": [{"formula": "Ba2Al6O11", "space_group": "Pnnm", "share_of_atoms": 0.663, "formation_energy_eV_per_atom": -3.328, "structure_is_by_analogy": true}, {"formula": "Ba7Al64O103", "space_group": "P-62m", "share_of_atoms": 0.337, "formation_energy_eV_per_atom": -3.324, "structure_is_from": "the Materials Project"}], "energy_above_that_mixture_meV_per_atom": 40}, "structure": {"cell": {"a": 10.265, "b": 12.895, "c": 4.898}, "sites": [["Ba", "4c", 0.1669, 0.25, 0.2266], ["Al", "8d", 0.0922, 0.6319, 0.2934], ["Al", "8d", 0.1569, 0.0016, 0.7994], ["O", "4c", 0.3384, 0.25, 0.7079], ["O", "8d", 0.0693, 0.1162, 0.8026], ["O", "8d", 0.1098, 0.6133, 0.6451], ["O", "8d", 0.19, 0.5313, 0.1449]], "relaxed_in": "r²SCAN", "before_relaxation": {"source": "a calculated one from the Alexandria database", "space_group": "Pnma", "cell": {"a": 10.41, "b": 13.187, "c": 4.996}, "sites": [["Ba", "4c", 0.1777, 0.25, 0.2038], ["Al", "8d", 0.0925, 0.6311, 0.2815], ["Al", "8d", 0.1574, 0.0016, 0.7913], ["O", "4c", 0.3422, 0.25, 0.7047], ["O", "8d", 0.0668, 0.1127, 0.8186], ["O", "8d", 0.1131, 0.6105, 0.6275], ["O", "8d", 0.1957, 0.5377, 0.1256]]}}, "notes_on_the_results": {"notes": ["DFT reaches this structure both by itself and after a learned potential has taken the relaxation's first steps. No distortion of lower symmetry was looked for, except any that an order of spins or orbitals brings, so the crystal may be unstable against one.", "Through its 10 O, Ba shares faces with 2 Ba, edges with 2 Ba and 4 Al, and corners with 12 Al. Through its 4 O, Al1 shares edges with 2 Ba, and corners with 2 Ba and 5 Al (Al–O–Al 117 to 126°). Through its 4 O, Al2 shares corners with 4 Ba and 6 Al (Al–O–Al 117 to 126°).", "Another structure of this formula, one built by analogy with a form of SrAl₄O₇, in space group C2/c, lies 24 meV per atom below the crystal. That structure has a formation energy of −3.310 eV per atom and 13.8 Å³ per atom, and is listed with 24 atoms in its primitive cell. On its own mesh of k-points, that structure's gap is 4.3 eV in r²SCAN.", "No moments survive from a start with parallel spins.", "The band gap is indirect, from a point near k = (0.11, 0, 0.43) to Γ. The least direct gap lies at Γ. Here k is in the reciprocal axes of the conventional cell."]}, "run_times": {"relaxation_and_ground_state": ["The learned potential PET-MAD, first guess at the structure, which DFT may not use (48 atoms): 35 s on 4 vCPUs (AMD EPYC).", "r²SCAN single point, 3 runs (48 atoms): from 15 s (16 k-points, spin-polarised) to 16 s (72 k-points) on 16 vCPUs (AMD EPYC), summing to 46 s.", "r²SCAN relaxation, 2 runs (48 atoms): 11 s (8 k-points, 6 steps) and 14 s (16 k-points, 4 steps) on 16 vCPUs (AMD EPYC).", "r²SCAN single point with band energies, 3 runs (48 atoms, 16 k-points): from 11 s (bands at 7 k-points) to 22 s (bands at 46 k-points) on 16 vCPUs (AMD EPYC), summing to 46 s.", "Together these used 34 vCPU-minutes."]}}